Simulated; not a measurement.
{"formula": "Cu2Au4AlSn", "space_group": "R-3m", "property": "Mössbauer parameters", "of": {"nucleus": "119Sn"}, "method": {"name": "r²SCAN", "program": "dft", "known_error": "In our tests its isomer shifts missed 27 measured ones by 0.12 mm/s on average, and its splittings were typically a quarter off, and too large for tin(II)."}, "notes": ["The parameters are for atoms at rest. Velocities are for the γ ray of 23.87 keV. The splitting has the sign of eQVzz, for the excited level's tabulated quadrupole moment Q of −132 mb (Stone, IAEA, INDC(NDS)-0833, 2021).", "The isomer shift is against CaSnO₃ or SnO₂, from the density at the nucleus by a straight line that is fitted to the measured shifts of 27 sites. How well it ranks similar crystals hasn't been tested.", "Spin–orbit coupling is left out, which can move the gradients at and beside Au and Sn. In our tests it moved some heavy elements' by next to nothing, and Bi's in Bi₂Se₃ by over half."], "values": {"sites": {"Sn": {"isomer_shift_mm_per_s": 2.01, "quadrupole_splitting_mm_per_s": -0.47, "Vzz_1e21_V_per_m2": 5.62, "asymmetry": 0, "Vzz_axis": "along c (towards a neighbouring Au)"}}}, "structure": {"cell": {"a": 4.469, "c": 22.81}, "sites": [["Cu", "6c", 0, 0, 0.2515], ["Au", "6c", 0, 0, 0.1143], ["Au", "6c", 0, 0, 0.3687], ["Al", "3a", 0, 0, 0], ["Sn", "3b", 0, 0, 0.5]], "relaxed_in": "r²SCAN", "starting_structure": "a calculated one from the Alexandria database"}, "ground_state": {"method": "r²SCAN", "program": "dft", "energy_above_hull_meV_per_atom": 71, "magnetic_order": "none"}, "notes_on_the_results": {"notes": ["By Löwdin's projections, Sn's valence shell holds 1.66 s and 3.15 p electrons, of which the p orbital along the axis of Vzz holds 1.02 electrons, and the two across it 1.06 each on average. These counts move charge from anions to cations, so they compare only between sites with like neighbours, and to about 0.03 electron. In our tests an imbalance of under 0.2 electron followed the gradient poorly. In a few test crystals an s electron was worth about +3.6 mm/s of shift, and a p electron −0.4."]}, "run_times": {"this_property": ["r²SCAN single point with electric field gradients (8 atoms, 2,916 k-points): 16 s on 16 vCPUs (AMD EPYC).", "r²SCAN single point with electric field gradients (8 atoms, 1,372 k-points): 27 s on 4 vCPUs (AMD EPYC).", "r²SCAN single point (8 atoms, 864 k-points): 24 s on 4 vCPUs (AMD EPYC).", "Together these used 7.7 vCPU-minutes."]}}